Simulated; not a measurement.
{"title": "Hydrogen abstraction by a radical, on β-Si₃N₄(0001) with 6.0 NH₂ and 6.0 NH per nm²: first SiH₂(NHtBu)₂ binds at N–H and loses NHtBu as tBuNH₂; and in this step the radical H takes a hydrogen from the grafted group's central atom", "sort": "hydrogen abstraction by a radical", "process": "Steps of this sort occur in a plasma's half-cycle of atomic layer deposition. These molecules and this surface are one of many combinations that were calculated for comparison, and need not be a working process.", "equation": "N–SiH₂(NHtBu)* + H → N–SiH(NHtBu)* + H₂", "notation": "A star marks what is bound to the surface. The atoms before a grafted atom count the surface's hydrogens that its ligands have taken, and it may be bonded to more. NHtBu is tert-butylamido.", "surface": "β-Si₃N₄(0001) with 6.0 NH₂ and 6.0 NH per nm², carrying the product of N–H* + SiH₂(NHtBu)₂ → N–SiH₂(NHtBu)* + tBuNH₂. Its Si atom is bonded to one NH of the face's own", "molecules": ["SiH₂(NHtBu)₂, bis(tert-butylamino)silane (BTBAS)", "H, hydrogen atom", "H₂, hydrogen"], "series": [{"series": "on several surfaces: first SiH₂(NHtBu)₂ binds at X–H and loses NHtBu as tBuNH₂; and in this step the radical H takes a hydrogen from the grafted group's central atom", "what_changes": "the surface", "here": "β-Si₃N₄(0001) with 6.0 NH₂ and 6.0 NH per nm²"}, {"series": "on β-Si₃N₄(0001) with 6.0 NH₂ and 6.0 NH per nm²: first SiH₂(NHtBu)₂ binds at N–H and loses NHtBu as tBuNH₂; and in this step the radical R takes a hydrogen from the grafted group's central atom", "what_changes": "the radical R", "here": "H"}], "method": {"slab": "The slab was cut from the bulk crystal, with five atomic planes. Its lowest layers are held at the bulk's places, and their cut bonds are capped with H. Its top was annealed with the learned potential PET-MAD-S 1.6, and r²SCAN+rVV10 then chose among several forms. The cell has r²SCAN+rVV10's own lattice constants. The crystal's own narrow channels run straight through the slab, to its held back. For this record DFT relaxed all but the 60 held atoms of the slab's 176 (Si₄₆C₄H₅₆N₇₀), in a periodic cell of 13.16 by 13.16 Å at 120° (1.50 nm²) that is 27.5 Å high. Any DFT that went into making the slab beforehand, as for its lattice constants, was done in our DFT code, another plane-wave PAW code.", "dft": "Plane-wave PAW DFT in VASP 6.6.1, with a cutoff of 500 eV, the Γ point alone, Gaussian smearing of 0.01 eV and a dipole correction. Each gas is one molecule in a box, at the same cutoff. The PAW datasets are VASP's C_GW_new, H_GW, N_GW_new and Si, whose projectors are applied in real space on slabs. Structures were converged on r²SCAN+rVV10's own forces, to 0.03 eV/Å unless a doubt says otherwise, by our optimiser, in which a learned potential only chooses the next point. Each energy is then a single point from a fresh start, with its total moment held at a whole number. Where a closed shell on a slab had orbitals that polarise easily, or a narrow gap, a start with opposed moments was tried too, and a triplet if that won, if the gap was narrow or, in r²SCAN+rVV10, if one atom had filled and empty levels close together. A molecule with a small gap was tried at other total moments. Other methods began from r²SCAN+rVV10's moments, and on a slab kept an open shell's total. The lowest state is given, and that search can miss a lower one. The values in HSE06-D3(BJ), rev-vdW-DF2 and RPBE are such single points on r²SCAN+rVV10's structures, and not those methods' own minima or saddles. RPBE has no dispersion term, so can put a state that dispersion binds, as it does a large adsorbed molecule, far too high. Short launches in RPBE start each run, seed its spins, and print the charges of r²SCAN+rVV10's orbitals, which they then hold still. Their energies and forces, of which VASP can warn, aren't used.", "search": "The radical was set down by rule at the 2 most open sites, and the path was sought in DFT from there, with no wider search. Each saddle has a negative curvature in DFT, and was followed down on both sides. Another path, or another reaction altogether, may exist.", "clusters": "A value “on a cluster” is the slab's in HSE06-D3(BJ), plus the named method's less HSE06-D3(BJ)'s on H7N2Si, which is cut from each structure around the reacting atoms, with H on its 2 cut bonds. A gas is its own cluster. Those runs are PySCF's, all-electron and scalar-relativistic (X2C), with density fitting and no counterpoise correction. The functionals are in x2c-TZVPPall with added diffuse functions, and the VV10 and rVV10 terms are evaluated on densities that were converged without them. CCSD(T) is on restricted Hartree–Fock orbitals in x2c-TZVPPall, with a frozen core, and without the empty natural orbitals that MP2 and HSE06 hardly fill. MP2 adds those orbitals and the step to x2c-QZVPPall with diffuse functions, without extrapolating. Whatever the cluster leaves out, such as most of a molecule's binding by dispersion, stays the hybrid's. As a test of the cut, the change from r²SCAN+rVV10 to HSE06-D3(BJ) in the reaction energy differs by 0.01 eV between cluster and slab, or 2% of that value. In six other cases, ωB97M-V's values on a cluster lay a mean 0.07 eV (6%) from its values on the whole slab in our DFT code, mostly binding more, and 0.19 eV (25%) for one adsorption.", "zero_point_terms": "They are harmonic, from the vibrations of 8 atoms at and around the reacting bonds, with all the others held. Each is for r²SCAN+rVV10's own states, and needn't suit a method whose value is between others. DFT's are from central differences of 0.03 Å, which soften the turning of an X–H, so that a free H₂'s or HF's reads up to about 200i cm⁻¹. "}, "known_errors": ["This sort of step hasn't been checked against measurements. Where 17 of our saddles' energies from the gas were set against experiments, mostly for small molecules on silicon and metals, r²SCAN+rVV10 was off by 0.38 eV on average (70% of their mean size), and too low in 16. On the same structures the error was 0.30 eV (55%) in rev-vdW-DF2, 0.28 eV (51%) in RPBE. These checks, and any counts of repeated searches, are from calculations in our DFT code, another code. On our DFT code's structures for 81 cases, VASP's barriers and energies differed from that code's by a mean 0.016 eV in r²SCAN+rVV10 (1.4% of their mean size), by 0.009 eV or less in HSE06-D3(BJ) and RPBE (under 1%), and by 0.031 eV in rev-vdW-DF2 (3%). In the 38 quickest of 64 cases that were repeated whole, r²SCAN+rVV10's values differed by a median 0.013 eV (1%). But three of those searches ended with another path or site, and had values up to fourfold, or 1.5 eV, apart.", "In our DFT code, a finer k-mesh moved barriers and reaction energies by under 0.01 eV on average (under 1%), and by 0.17 eV at most.", "Energies are electronic ones, extrapolated to no smearing, with no zero-point, thermal or entropy terms and no spin–orbit coupling. They hold for this slab and coverage, and the slab's size wasn't varied for this case."], "reacting_bonds": {"site_and_mechanism": "from a SiH₂ bonded to two N", "bonds_to_form": ["H177–H161"], "bonds_to_break": ["Si159–H161"]}, "outcome": "One saddle was found on the path.", "values": [{"quantity": "barrier", "definition": "The energy of the saddle less that of the path's start.", "eV": {"r²SCAN+rVV10": 0.05, "CCSD(T) on a cluster": 0.06, "HSE06-D3(BJ)": 0.03, "rev-vdW-DF2": 0.05, "RPBE": -0.01, "ωB97M-V on a cluster": 0.08}, "agreement": "The slab's 3 methods with dispersion span 0.02 eV.", "zero_point_term_to_add_eV": {"r²SCAN+rVV10": -0.02}}, {"quantity": "saddle's energy from the gas", "definition": "The energy of the saddle less that of the reactants apart. It's negative where the saddle lies below the gas's level.", "eV": {"r²SCAN+rVV10": -0.11, "CCSD(T) on a cluster": 0.02, "HSE06-D3(BJ)": -0.02, "rev-vdW-DF2": -0.11, "RPBE": 0.1, "ωB97M-V on a cluster": 0.04}, "agreement": "The slab's 3 methods with dispersion agree on the sign, and span 0.09 eV, or 82% of r²SCAN+rVV10's value. RPBE, without dispersion, has the opposite sign to r²SCAN+rVV10. ωB97M-V on a cluster has the opposite sign to r²SCAN+rVV10.", "zero_point_term_to_add_eV": {"r²SCAN+rVV10": 0.02}}, {"quantity": "reverse barrier", "definition": "The energy of the saddle less that of the path's end.", "eV": {"r²SCAN+rVV10": 0.58, "CCSD(T) on a cluster": 0.57, "HSE06-D3(BJ)": 0.59, "rev-vdW-DF2": 0.71, "RPBE": 0.82, "ωB97M-V on a cluster": 0.54}, "agreement": "The slab's 3 methods with dispersion span 0.13 eV, or 22% of r²SCAN+rVV10's value.", "zero_point_term_to_add_eV": {"r²SCAN+rVV10": -0.04}}, {"quantity": "largest rise", "definition": "Each method's own largest rise from one state to a later one, between the reactants and the products, among the states that it calculated. In r²SCAN+rVV10 it's from the path's start to the saddle.", "eV": {"r²SCAN+rVV10": 0.05, "CCSD(T) on a cluster": 0.06, "HSE06-D3(BJ)": 0.07, "rev-vdW-DF2": 0.06, "RPBE": 0.11, "ωB97M-V on a cluster": 0.08}, "agreement": "The slab's 3 methods with dispersion span 0.02 eV.", "zero_point_term_to_add_eV": {"r²SCAN+rVV10": -0.02}}, {"quantity": "adsorption energy", "definition": "The energy of the path's start less that of the reactants apart. It's negative where the gas binds, before it reacts. That state is only where the aimed path led, and no other place was searched.", "eV": {"r²SCAN+rVV10": -0.16, "CCSD(T) on a cluster": -0.04, "HSE06-D3(BJ)": -0.05, "rev-vdW-DF2": -0.16, "RPBE": 0.11, "ωB97M-V on a cluster": -0.04}, "agreement": "The slab's 3 methods with dispersion agree on the sign, and span 0.11 eV, or 69% of r²SCAN+rVV10's value. RPBE, without dispersion, has the opposite sign to r²SCAN+rVV10.", "zero_point_term_to_add_eV": {"r²SCAN+rVV10": 0.04}}, {"quantity": "reaction energy", "definition": "The energy of the products apart less that of the reactants apart. It's negative where the step releases energy. The surface after was relaxed from this path's end, and may not be in its lowest form.", "eV": {"r²SCAN+rVV10": -0.64, "CCSD(T) on a cluster": -0.5, "HSE06-D3(BJ)": -0.53, "rev-vdW-DF2": -0.77, "RPBE": -0.72, "ωB97M-V on a cluster": -0.44}, "agreement": "The slab's 3 methods with dispersion agree on the sign, and span 0.24 eV, or 38% of r²SCAN+rVV10's value. RPBE, without dispersion, has the same sign as r²SCAN+rVV10.", "zero_point_term_to_add_eV": {"r²SCAN+rVV10": 0.01}}, {"quantity": "reaction energy to the lowest product found", "definition": "The same equation's energy, to the lowest product of a separate search over sites and conformers, which a learned potential proposed and DFT relaxed. No path to that product was calculated. This case's series take this value. Its route or site, before it relaxed: from a SiH₂ bonded to two N. In it Si159 is bonded to H160, N134 and N166.", "eV": {"r²SCAN+rVV10": -0.71, "HSE06-D3(BJ)": -0.61, "rev-vdW-DF2": -0.87, "RPBE": -0.97}, "agreement": "The slab's 3 methods with dispersion agree on the sign, and span 0.26 eV, or 37% of r²SCAN+rVV10's value. RPBE, without dispersion, has the same sign as r²SCAN+rVV10."}, {"quantity": "reaction energy before anything leaves", "definition": "The energy of the path's end less that of the reactants apart.", "eV": {"r²SCAN+rVV10": -0.69, "CCSD(T) on a cluster": -0.55, "HSE06-D3(BJ)": -0.6, "rev-vdW-DF2": -0.83, "RPBE": -0.72, "ωB97M-V on a cluster": -0.49}, "agreement": "The slab's 3 methods with dispersion agree on the sign, and span 0.23 eV, or 33% of r²SCAN+rVV10's value. RPBE, without dispersion, has the same sign as r²SCAN+rVV10.", "zero_point_term_to_add_eV": {"r²SCAN+rVV10": 0.05}}, {"quantity": "desorption energy of what leaves", "definition": "The energy of the products apart less that of the path's end. It includes the surface's relaxation afterwards, and no barrier to it was searched for.", "eV": {"r²SCAN+rVV10": 0.05, "CCSD(T) on a cluster": 0.05, "HSE06-D3(BJ)": 0.07, "rev-vdW-DF2": 0.06, "RPBE": 0.0, "ωB97M-V on a cluster": 0.05}, "agreement": "The slab's 3 methods with dispersion agree on the sign, and span 0.02 eV.", "zero_point_term_to_add_eV": {"r²SCAN+rVV10": -0.04}}], "rate_constants": {"about": "log₁₀ of rates in s⁻¹ over one saddle at one site, by harmonic transition-state theory. Each takes its method's energies, and r²SCAN+rVV10's quantum vibrations of the atoms that the zero-point terms cover, with those under 50 cm⁻¹ raised to that. The spread is that of the methods with dispersion. It isn't the whole error, since tunnelling, other paths, anharmonic motion and the other atoms' entropy are left out. None is given where a barrier is too low for the theory, or from a molecule that the method binds by under 3kT. They haven't been checked against measurements, and aren't rates of growth or etching.", "tables": [{"of": "From the gas over the saddle. It's for a free site and an ideal gas at 1 Torr, and holds while adsorbed molecules mostly desorb again. None is given where they would mostly fill the site.", "rates": [{"celsius": 100, "log10_per_second": {"r²SCAN+rVV10": null, "CCSD(T) on a cluster": 5.1, "HSE06-D3(BJ)": 5.6, "rev-vdW-DF2": null, "RPBE": 4.1, "ωB97M-V on a cluster": 4.8}}, {"celsius": 200, "log10_per_second": {"r²SCAN+rVV10": null, "CCSD(T) on a cluster": 5.2, "HSE06-D3(BJ)": 5.6, "rev-vdW-DF2": null, "RPBE": 4.4, "ωB97M-V on a cluster": 5.0}}, {"celsius": 300, "log10_per_second": {"r²SCAN+rVV10": null, "CCSD(T) on a cluster": 5.3, "HSE06-D3(BJ)": 5.6, "rev-vdW-DF2": null, "RPBE": 4.6, "ωB97M-V on a cluster": 5.1}}, {"celsius": 400, "log10_per_second": {"r²SCAN+rVV10": null, "CCSD(T) on a cluster": 5.3, "HSE06-D3(BJ)": 5.6, "rev-vdW-DF2": null, "RPBE": 4.7, "ωB97M-V on a cluster": 5.2}}]}]}, "notes": ["HSE06-D3(BJ)'s exact exchange is on VASP's coarser grid (PRECFOCK = Fast). "], "states": {"about": "All of these are r²SCAN+rVV10's, unless a key names another method. An atom's number is its place in the cell, and a bonded neighbour is any atom within about 1.3 times the sum of the covalent radii, which at a saddle can be a mere contact. Energies count from the surface before the step, with any arriving gas far away. An imaginary wavenumber is from DFT's curvature along a direction that the optimiser's model gave, so its size is roughly a lower limit. Stiff vibrations are the harmonic ones above 1300 cm⁻¹, of the atoms around the reacting bonds alone. An atom's moment is that within its Voronoi cell. A slab's gap and edges are those of the whole thin slab at its k-points, surface states and underside included, so they aren't the material's own. Where a molecule has no bound empty level, its LUMO is a state of its box. The dipole is the whole cell's, and is positive where its positive end is on top. Bader's charges are from VASP's smooth valence density, in basins that critic2 found, and in tests lay up to 0.23 e from those of our DFT code (about 6% of Si's, and 10% of H's). ", "in_order": [{"state": "the surface before the step", "is": "a minimum", "lengths_Å": {"Si159–H161": 1.49}, "stiff_vibrations_per_cm": [1348, 2138, 2162, 3381, 3543], "bonded_neighbours_Å": {"Si159": "H160 1.49, H161 1.49, N166 1.71, N134 1.71", "H161": "Si159 1.49"}, "bader_charges_e": {"Si159": 2.88, "H161": -0.68}, "gap_eV": {"r²SCAN+rVV10": 3.77, "HSE06-D3(BJ)": 4.18}, "band_edges_from_the_vacuum_eV": {"r²SCAN+rVV10": {"highest_filled": -4.35, "lowest_empty": -0.59}, "HSE06-D3(BJ)": {"highest_filled": -4.97, "lowest_empty": -0.79}}, "dipole_e_Å": 0.66}, {"state": "the arriving gas", "is": "an atom of H", "bonded_neighbours_Å": {"H177": "none"}, "bader_charges_e": {"H177": 0.0}, "moments_muB": {"molecule": 1.0, "H177": 1.0}}, {"state": "the path's start", "is": "a minimum", "energy_eV": -0.16, "lengths_Å": {"H177–H161": 2.94, "Si159–H161": 1.49}, "stiff_vibrations_per_cm": [1346, 2137, 2163, 3377, 3554], "bonded_neighbours_Å": {"Si159": "H160 1.49, H161 1.49, N166 1.71, N134 1.72", "H161": "Si159 1.49", "H177": "none"}, "bader_charges_e": {"Si159": 2.88, "H161": -0.68, "H177": -0.04}, "moments_muB": {"cell": 1.0, "H177": 0.85}, "gap_eV": {"r²SCAN+rVV10": 2.34, "HSE06-D3(BJ)": 3.65}, "dipole_e_Å": 0.63}, {"state": "the saddle", "is": "a saddle", "energy_eV": -0.11, "lengths_Å": {"H177–H161": 1.9, "Si159–H161": 1.51}, "angles_deg": {"Si159–H161–H177": 166}, "stiff_vibrations_per_cm": [1345, 1993, 2157, 3374, 3549], "bonded_neighbours_Å": {"Si159": "H160 1.49, H161 1.51, N166 1.71, N134 1.71", "H161": "Si159 1.51", "H177": "none"}, "bader_charges_e": {"Si159": 2.87, "H161": -0.65, "H177": -0.04}, "moments_muB": {"cell": 1.0, "H177": 0.87}, "gap_eV": {"r²SCAN+rVV10": 2.06, "HSE06-D3(BJ)": 3.37}, "dipole_e_Å": 0.65}, {"state": "the path's end", "is": "a minimum", "energy_eV": -0.69, "lengths_Å": {"H177–H161": 0.75, "Si159–H161": 3.22}, "stiff_vibrations_per_cm": [1340, 2102, 3390, 3546, 4296], "bonded_neighbours_Å": {"Si159": "H160 1.50, N166 1.71, N134 1.72", "H161": "H177 0.75", "H177": "H161 0.75"}, "bader_charges_e": {"Si159": 2.18, "H161": 0.0, "H177": -0.01}, "moments_muB": {"cell": 1.0, "Si159": 0.57, "N134": 0.11}, "gap_eV": {"r²SCAN+rVV10": 2.19, "HSE06-D3(BJ)": 2.75}, "dipole_e_Å": 0.62}, {"state": "the surface after the step", "is": "a minimum", "stiff_vibrations_per_cm": [1334, 2097, 3389, 3545], "bonded_neighbours_Å": {"Si159": "H160 1.50, N166 1.71, N134 1.72"}, "bader_charges_e": {"Si159": 2.17}, "moments_muB": {"cell": 1.0, "Si159": 0.6, "N134": 0.11}, "gap_eV": {"r²SCAN+rVV10": 2.2, "HSE06-D3(BJ)": 2.78}, "band_edges_from_the_vacuum_eV": {"r²SCAN+rVV10": {"highest_filled": -4.03, "lowest_empty": -1.83}, "HSE06-D3(BJ)": {"highest_filled": -4.44, "lowest_empty": -1.66}}, "dipole_e_Å": 0.63}, {"state": "the leaving gas", "is": "a molecule of H₂", "lengths_Å": {"H177–H161": 0.74}, "stiff_vibrations_per_cm": [4381], "bonded_neighbours_Å": {"H161": "H177 0.74", "H177": "H161 0.74"}, "bader_charges_e": {"H161": 0.0, "H177": 0.0}, "homo_lumo_gap_eV": {"r²SCAN+rVV10": 10.86, "HSE06-D3(BJ)": 11.46}}]}, "structures": {"about": "Positions in Å of the reacting groups and the atoms that hold them, with the vacuum along +z. The slab is periodic in its plane, so two bonded atoms may be printed a cell apart. The minima and saddles are r²SCAN+rVV10's.", "the path's start": "N134 1.98 8.95 14.44; Si159 1.76 9.55 16.03; H160 2.68 10.71 16.21; H161 0.38 10.05 16.31; N166 1.96 8.34 17.22; H177 -1.95 11.45 15.19", "the saddle": "N134 1.99 8.95 14.43; Si159 1.83 9.51 16.04; H160 2.81 10.61 16.24; H161 0.47 10.09 16.35; N166 1.99 8.25 17.19; H177 -1.25 10.90 16.26", "the path's end": "N134 1.98 8.95 14.44; Si159 1.90 9.58 16.04; H160 2.95 10.64 16.17; H161 -0.96 8.97 17.39; N166 2.04 8.36 17.23; H177 -1.32 8.49 17.83"}, "run_times": ["search for the lowest product with the learned potential PET-MAD and D3(BJ), 2 runs (177 to 192 atoms): 510 to 765 s each on 16 vCPUs (AMD EPYC, Intel Xeon).", "first guesses at the step's saddles with the learned potential PET-MAD and D3(BJ) (192 atoms): 577 s on 16 vCPUs (Intel Xeon).", "relaxations with a learned potential, and not DFT (176 atoms): 79 s on one shared H100.", "checks of the proposed structures with the learned potential PET-MAD and D3(BJ) (192 atoms): 125 s on 8 vCPUs (AMD EPYC).", "single points of a molecule or a capped cluster in HSE06-D3(BJ), ωB97M-V, r²SCAN+rVV10, in a triple-zeta basis, in PySCF, 7 runs (1 to 10 atoms): 4 to 87 s each on 8 vCPUs (AMD EPYC, Intel Xeon).", "CCSD(T) of a molecule or a capped cluster in a triple-zeta basis, with MP2 in a quadruple-zeta one, in PySCF, 7 runs (1 to 10 atoms): 3 to 68 s each on 8 vCPUs (AMD EPYC, Intel Xeon)."]}